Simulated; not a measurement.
{"property": "binding energies and charge levels of a defect pair", "host": "rutile TiO₂", "formula": "TiO2", "space_group": "P4_2/mnm", "defect": "Ga on a site of Ti next to an interstitial H", "symbol": "Ga_Ti–H_i", "method": "The defects' values and the gaps are calculated by DFT, and not measured. The main ones are the hybrid HSE06's, with r²SCAN's beside them where those were obtained. The program is the DFT code, a plane-wave PAW code, at 420 eV, with one mean-value k-point in each supercell. In every functional the cell is held at r²SCAN's lattice, and the host's sites and the distances between them are r²SCAN's. At each charge r²SCAN relaxed many starts in the small cell (sites, bonds made or broken, spins and random moves), and the best of those in the main cell. HSE06 then relaxed the best few at the charges that might be stable, with further starts where a carrier might settle on one atom. Charged cells have Kumagai and Oba's correction (Phys. Rev. B 89, 195205), by our own code, with the static permittivity. Band edges are the perfect crystal's in the same functional, a hybrid's from a coarse mesh plus r²SCAN's change to a fine one, and they aren't shifted to the measured gap. As a check of the size, r²SCAN's lowest structures were relaxed again in the large cell. There is no spin–orbit coupling, dispersion term or vibrational energy. Each run's spin is collinear and fixed. Open shells with no net spin were tried only on dangling bonds in a covalent crystal, or where some moments had turned over by themselves. Holes on separate anions were mostly tried only with parallel spins, so their net spin is undecided.", "known_error": "Against 60 measured levels of pairs, most of them in Si and none a deep one in an oxide, this method's HSE06 missed by 0.09 eV on average and by at most 0.42, so close levels or spins may be in the wrong order, and 14 of the 60 came out metastable or at or beyond a band's edge. Against 18 measured binding energies HSE06 missed by 0.21 eV on average and by at most 0.74, nearly always binding too strongly. Other functionals' values weren't checked against measurements. Levels in wide-gap oxides and nitrides are probably less sure, since they move with the share of exact exchange. The large cell moved about 95% of r²SCAN's levels and bindings by 0.09 eV or less, though it tends to move a layered host's further. Searching 61 defects again, with three times the random moves, found a lower state in HSE06 for 5 of them, by 0.2 to 0.5 eV, and at 7 of 183 stable charges.", "definitions": "The two parts are nearest neighbours of their kinds of site, and an interstitial lies beside its partner or on an atom beside it. A binding energy is the separate parts' energy less the pair's, so it's positive where they attract. At a fixed charge the parts share it in the cheapest way that their counted states allow, which may leave a hole (h⁺) or an electron (e⁻) to the crystal. At a given Fermi level each has its own stable charge, and electrons come and go at that level. A neutral defect is the lowest of its neutral state and its charged ones with their carriers given to the crystal, at the band's edge or self-trapped. Each charge has the lowest sites, shape and spin that were found for it, so a level may join states on unlike sites. Levels are thermodynamic. Stable charges, structures and unlabelled values are HSE06's. A level at or just beyond an edge is of a localised state, and may lie inside the real gap, above all where HSE06's is too narrow. Another functional's values are for the same charges, from its own valence band, and may lie outside its own gap. They're left out where no such state was obtained in it, or its lowest isn't counted. A state isn't counted if a carrier has over 30% of its weight spread on the far half of the atoms, so shallow, hydrogen-like levels are missing, and such a donor or acceptor shows as charged across the gap. Nor is one in which the host breaks down at an extreme charge, by joining its anions with more holes than the parts bring or by further atoms leaving their sites, though most that have a milder charge's shape do count, as do most pairs with v_O at +2. Such states weren't searched in full. A state's energy is its cell's less the perfect cell's, with its electrons exchanged at the valence band's top and no reservoir for its atoms. Its nearest atoms are in Å from its middle. An atom's moment is the spin in its share of the cell, which can be a neighbour's dangling bond's. A small v is a vacancy.", "notes_with_values_in_HSE06_unless_they_name_another_method": ["Some of these results are doubtful; see the notes after them."], "band_gap_eV": {"HSE06": 3.38, "r2SCAN": 2.22}, "binding_energies": {"at_fixed_charge": [{"reaction": "Ga_Ti(-1) + H_i(+1) → Ga_Ti–H_i(0)", "binding_eV": {"HSE06": 0.11, "r2SCAN": 0.12, "r2SCAN_in_the_large_cell": 0.11}}, {"reaction": "Ga_Ti(-1) + H_i(0) → Ga_Ti–H_i(-1)", "binding_eV": {"HSE06": 0.12}}], "by_fermi_level_in_HSE06": [{"fermi_level": "the host's own trapped hole's", "reaction": "Ga_Ti(+1) + H_i(+1) + 2 e⁻ → Ga_Ti–H_i(0)", "binding_eV": {"HSE06": -0.05}}, {"fermi_level": "mid-gap", "reaction": "Ga_Ti(-1) + H_i(+1) → Ga_Ti–H_i(0)", "binding_eV": {"HSE06": 0.11}}, {"fermi_level": "the host's own trapped electron's", "reaction": "Ga_Ti(-1) + H_i(0) → Ga_Ti–H_i(-1)", "binding_eV": {"HSE06": 0.12}}], "between_neutral_defects_in_HSE06": {"binding_eV": {"HSE06": 2.98}, "with_their_carriers_in_the_crystal": []}}, "stable_charges_in_HSE06": [0, -1], "charge_transition_levels": [{"transition": "(0/-1)", "above_valence_band_eV": {"HSE06": 3.16}, "below_conduction_band_in_HSE06_eV": 0.22}], "parts_alone": {"Ga_Ti": {"stable_charges_in_HSE06": [1, 0, -1], "charge_transition_levels": [{"transition": "(+1/0)", "above_valence_band_eV": {"HSE06": 0.26}, "below_conduction_band_in_HSE06_eV": 3.12}, {"transition": "(0/-1)", "above_valence_band_eV": {"HSE06": 0.29}, "below_conduction_band_in_HSE06_eV": 3.09}]}, "H_i": {"stable_charges_in_HSE06": [1, 0], "charge_transition_levels": [{"transition": "(+1/0)", "above_valence_band_eV": {"HSE06": 3.16}, "below_conduction_band_in_HSE06_eV": 0.22}]}}, "states": [{"method": "HSE06", "charge": 0, "stable_for_fermi_levels_eV": [0.0, 3.16], "net_spin_μB": 0, "structure": "One Ga lies on a 6-fold site of Ti, with 6 O at 1.94 to 2.03 Å and 1 H at 2.38 Å. One H lies between the sites, with 1 O at 0.97 Å. Those two atoms are 2.38 Å apart.", "energy_eV": {"HSE06": -1296.93}, "of_which_Kumagai_Oba_correction_eV": 0, "nearest_atoms": ["Ga 0.92 -0.11 -0.74", "H -0.92 0.11 0.74", "O -0.17 0.72 0.74", "O 1.79 -0.99 -2.24", "O 1.79 -0.98 0.78", "O 2.27 1.34 -0.71", "O -0.03 0.82 -2.22", "O -0.52 -1.51 -0.72", "O -2.77 -0.92 0.75", "O -0.51 -1.49 2.23", "O -2.33 1.35 -0.72", "O -2.32 1.35 2.23", "Ti -1.45 2.45 0.74", "Ti 1.01 -0.14 2.33", "Ti -1.40 -2.52 0.75"], "next_state_found": {"method": "HSE06", "higher_by_eV": {"HSE06": 0.09}, "net_spin_μB": 0, "structure": "One Ga lies on a 6-fold site of Ti, with 6 O at 1.93 to 2.04 Å and 1 H at 2.30 Å. One H lies between the sites, with 1 O at 0.97 Å. Those two atoms are 2.30 Å apart."}}, {"method": "HSE06", "charge": -1, "stable_for_fermi_levels_eV": [3.16, 3.38], "net_spin_μB": 1, "structure": "One Ga lies on a 6-fold site of Ti, with 6 O at 1.93 to 2.03 Å and 1 H at 2.39 Å. One H lies between the sites, with 1 O at 0.97 Å. Those two atoms are 2.39 Å apart. Its largest moments, in μB, are 0.72 on Ti.", "energy_eV": {"HSE06": -1293.769}, "of_which_Kumagai_Oba_correction_eV": 0.004, "nearest_atoms": ["Ga 0.93 -0.11 -0.75", "H -0.93 0.11 0.75", "O -0.17 0.72 0.74", "O 1.79 -0.98 -2.24", "O 1.78 -0.97 0.78", "O 2.28 1.34 -0.71", "O -0.03 0.82 -2.22", "O -0.52 -1.52 -0.72", "O -2.76 -0.92 0.75", "O -0.51 -1.50 2.23", "O -2.33 1.35 -0.72", "O -2.32 1.35 2.22", "Ti -1.44 2.45 0.74", "Ti 1.02 -0.14 2.32", "Ti -1.39 -2.52 0.75", "Ti 3.17 -2.36 -2.21"], "next_state_found": {"method": "HSE06", "higher_by_eV": {"HSE06": 0.06}, "net_spin_μB": 1, "structure": "One Ga lies on a 6-fold site of Ti, with 6 O at 1.94 to 2.03 Å and 1 H at 2.38 Å. One H lies between the sites, with 1 O at 0.97 Å. Those two atoms are 2.38 Å apart. Its largest moments, in μB, are 0.72 on Ti."}}], "search": {"charges_tried": [-2, -1, 0, 1, 2], "r2SCAN_relaxations_in_the_small_cell": 289, "r2SCAN_relaxations_in_the_main_cell": 13, "HSE06_relaxations": 13}, "host_crystal": {"lattice": "relaxed in r²SCAN", "primitive_cell_Å": ["0.0000 0.0000 2.9535", "4.5969 0.0000 0.0000", "0.0000 4.5969 0.0000"], "atoms_Å": ["Ti 0.0000 0.0000 0.0000", "Ti 2.2985 2.2985 1.4767", "O 1.4004 1.4004 0.0000", "O 3.1965 3.1965 0.0000", "O 0.8980 3.6989 1.4767", "O 3.6989 0.8980 1.4767"], "static_permittivity_in_r2SCAN_xx_yy_zz": ["taken as 300, since a polar vibration is very soft", "taken as 300, since a polar vibration is very soft", "taken as 300, since a polar vibration is very soft"], "supercells": {"small": {"atoms": 78, "nearest_image_Å": 9.7}, "main": {"atoms": 144, "nearest_image_Å": 12.8, "matrix": [[3, 0, 2], [-3, 2, 0], [-3, 0, 2]], "k_point": [0.23, -0.23, 0.25]}, "large": {"atoms": 324, "nearest_image_Å": 16.4}}}, "notes_on_the_results": {"notes_with_values_in_HSE06_unless_they_name_another_method": ["This host has a very soft polar vibration, so its defects' energies depend more than most on the cell and the lattice.", "In HSE06 the host traps a hole by itself, 0.20 eV from the band's edge, so a further one that a defect holds no more than 0.05 eV deeper isn't counted.", "In HSE06 the host traps an electron by itself, 0.10 eV from the band's edge, so a further one that a defect holds no more than 0.05 eV deeper isn't counted."]}, "run_times": ["search of many r²SCAN relaxations, four at a time, in the small cell, 8 runs (78 to 79 atoms): 544 to 1,458 s each on 16 vCPUs (AMD EPYC).", "r²SCAN relaxation, in the main cell, 14 runs: 44 to 342 s each on 8 vCPUs (AMD EPYC).", "HSE06 band edges, in the primitive cell (6 atoms): 9 s on 32 vCPUs (AMD EPYC).", "r²SCAN band edges, in the primitive cell, 2 runs (6 atoms): 6 to 11 s each on 32 vCPUs (AMD EPYC).", "HSE06 relaxation, in the main cell, 14 runs: 6 to 19 s each on one H100.", "r²SCAN relaxation, in the large cell: 66 s on 32 vCPUs (AMD EPYC).", "r²SCAN relaxation, in the large cell: 8 s on one H100."]}